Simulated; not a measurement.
{"formula": "Er2ZrS5", "space_group": "Pnma", "property": "effective masses", "method": {"name": "r²SCAN without spin–orbit coupling or phonons, as the bare bands' conductivity masses, averaged over each edge's carriers at 300 K", "program": "Our DFT code and BoltzTraP2 26.3.1", "known_error": "We have no test with 4f electrons in the core, and in our tests against HSE06 with spin–orbit coupling, r²SCAN's mean masses were 8% off for the electrons of 12 semiconductors and 13% off for the holes of nine, which were mostly too light."}, "notes": ["A carrier's mass is the harmonic mean over directions.", "The distance to the next band is the least at one k-point, among the states within 0.1 eV of the edge.", "Real 4f levels, which are left out, can lie within the gap, and then take the place of a band edge.", "The remaining notes are on the crystal's structure and ground state.", "Er is calculated as trivalent, with its 4f electrons held in the core, so their moment and levels are left out. Its PAW file is pslibrary's, regenerated with an added f projector that was set by agreement with VASP.", "The gap in r²SCAN is typically 20 to 30% too narrow, by our tests."], "structure": {"cell": {"a": 11.552, "b": 7.673, "c": 7.215}, "sites": [["Er", "8d", 0.1797, 0.003, 0.0178], ["Zr", "4c", 0.4946, 0.25, 0.0783], ["S", "4c", 0.2088, 0.25, 0.3058], ["S", "4c", 0.3186, 0.25, 0.828], ["S", "4c", 0.4976, 0.25, 0.4508], ["S", "8d", 0.0971, 0.037, 0.6594]], "relaxed_in": "r²SCAN", "starting_structure": "a calculated one from the Materials Project"}, "values": {"electron_mass_mₑ": 0.89, "electron_masses_by_direction_mₑ": {"along b": 0.51, "along c": 1.1, "along a": 1.8}, "electron_density_of_states_mass_mₑ": 1.0, "effective_density_of_conduction_states_at_300_K_per_cm3": 2.5e+19, "conduction_bottom_at": "Γ", "distance_to_the_next_conduction_band_eV": 0.25, "hole_mass_mₑ": 0.72, "hole_masses_by_direction_mₑ": {"along c": 0.54, "along b": 0.84, "along a": 0.92}, "hole_density_of_states_mass_mₑ": 0.69, "effective_density_of_valence_states_at_300_K_per_cm3": 1.4e+19, "valence_top_at": "Γ", "distance_to_the_next_valence_band_eV": 0.1}, "ground_state": {"method": "r²SCAN", "program": "our DFT code", "energy_above_hull_meV_per_atom": 11, "magnetic_order_without_4f_moments": "none"}, "run_times": {"this_property": ["Our DFT code, r²SCAN single point with band energies, 6 runs (32 atoms, 18 k-points): from 18 s (bands at 24 k-points) to 67 s (bands at 320 k-points) on 16 vCPUs, summing to 4.8 min.", "BoltzTraP2, band interpolation and Boltzmann transport (32 atoms, 8 bands, 453 irreducible k-points): 8 s on 4 vCPUs (AMD EPYC).", "Together these used 77 vCPU-minutes."]}}